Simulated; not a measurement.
{"formula": "Y2Au5F21", "space_group": "P2/c", "property": "surface energy and band edges", "of": {"face": "(1 0 -2)", "termination": "F, with F at 0.65 Å and F at 1.64 Å beneath it as cut"}, "method": {"name": "r²SCAN on a slab, with HSE06 for the band edges that are marked so", "program": "dft", "known_error": "In our tests on ten faces, ionisation energies were on average 0.4 eV off in HSE06 and 0.8 in r²SCAN, and up to 1.1 and 1.7 too low (MgO), and seven faces' affinities 0.3 and 0.4 eV off on average, and up to 0.9 and 1.2; the surface energy is untested."}, "notes": ["The band edges are the crystal's own, and leave out the face's states in the gap.", "The cut isn't flat, but goes round some atoms.", "The cut breaks 3.3 Y–F (2.35 Å) bonds per nm², for the two new faces together.", "The slab is bare and stoichiometric. A learned potential (PET-OMat) chose its cut and starting positions, from which r²SCAN relaxed it, with its middle held. A reconstruction may have been missed.", "The remaining notes are on the crystal's structure and ground state.", "In our tests on compounds of Rh, Ir, Pd, Pt or Au with oxygen or a halogen, the gap in r²SCAN was typically 30 to 50% narrower than HSE06's, which may itself be too wide.", "With spin–orbit coupling a gap in r²SCAN is usually too narrow, so it needn't be nearer the real one than the gap without."], "caution": "The crystal's structure or ground state is in some doubt; see the notes after the results.", "structure": {"cell": {"a": 9.006, "b": 7.952, "c": 14.763, "beta": 126.43}, "sites": [["Y", "4g", 0.3137, 0.3296, 0.4983], ["Au", "2e", 0, 0.9738, 0.25], ["Au", "4g", 0.1931, 0.4387, 0.7072], ["Au", "4g", 0.3728, 0.1736, 0.0976], ["F", "2b", 0.5, 0.5, 0], ["F", "4g", 0.0342, 0.46, 0.416], ["F", "4g", 0.101, 0.1983, 0.8619], ["F", "4g", 0.1028, 0.1422, 0.369], ["F", "4g", 0.1939, 0.2953, 0.6018], ["F", "4g", 0.1922, 0.4145, 0.311], ["F", "4g", 0.2437, 0.1636, 0.1628], ["F", "4g", 0.3608, 0.417, 0.1056], ["F", "4g", 0.3789, 0.0681, 0.5913], ["F", "4g", 0.4135, 0.3198, 0.8224], ["F", "4g", 0.4826, 0.1739, 0.4621]], "relaxed_in": "r²SCAN", "starting_structure": "a measured one from the Crystallography Open Database", "slab": {"atoms": 168, "thickness_A": 21.3, "surface_cell": {"a": 7.95, "b": 15.05, "gamma": 90.0}}}, "values": {"surface_energy_J_per_m2": 0.21, "ionisation_energy_eV": 9.39, "electron_affinity_eV": 6.92, "ionisation_energy_hse06_eV": 10.55, "electron_affinity_hse06_eV": 6.41, "gap_at_face_eV": 2.19, "filled_surface_states_above_valence_top_eV": 0.28, "tensile_surface_stress_averaged_over_directions_N_per_m": 0.6, "outer_atoms_move_out_from_slab_middle_A": {"F": -0.16}}, "ground_state": {"method": "r²SCAN", "program": "dft", "energy_above_hull_meV_per_atom": 0, "magnetic_order": "none"}, "notes_on_the_results": {"notes": ["The values leave out spin–orbit coupling, which takes the crystal's gap from 2.47 to 2.33 eV, and can move both band edges.", "The remaining notes are on the crystal's structure and ground state.", "The ground state's band edges weren't searched for again with spin–orbit coupling, so its gap with that may be too wide."]}, "run_times": {"this_property": ["The learned potential PET-OMat, first guess at the structure, which DFT may not use (56 atoms): 14 s on 4 vCPUs (AMD EPYC).", "The learned potential PET-OMat, screening and relaxations of candidate slabs, 5 runs: from 3.3 min (at most 128 atoms, 1 face) to 18 min (at most 128 atoms, 9 faces) on 16 vCPUs, summing to 41 min.", "r²SCAN relaxation in a fixed cell, 4 runs (cell with vacuum): from 3.0 min (112 atoms, 4 k-points, 7 steps) to 5.8 min (168 atoms, 6 k-points, 6 steps) on 16 vCPUs (Intel Xeon), summing to 17 min.", "r²SCAN single point, 16 runs: from 16 s (56 atoms, 18 k-points) to 21 min (168 atoms, 35 k-points, cell with vacuum) on 16 vCPUs (Intel Xeon), summing to 56 min.", "r²SCAN single point with band energies, 4 runs: from 14 s (56 atoms, 12 k-points, bands at 1 k-point) to 8.9 min (168 atoms, 12 k-points, bands at 14 k-points, cell with vacuum) on 16 vCPUs (Intel Xeon), summing to 15 min.", "HSE06 single point with band energies (56 atoms, 12 k-points, bands at 1 k-point): 58 s on 32 vCPUs (Intel Xeon).", "HSE06 single point, 2 runs (112 atoms, cell with vacuum): 2.6 min (2 k-points) and 8.9 min (4 k-points) on 16 vCPUs (Intel Xeon).", "Together these used 38 vCPU-hours.", "These runs were for 4 cuts of its faces together."]}}